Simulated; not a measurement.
{"formula": "Sr6Au2In", "space_group": "Immm", "property": "relaxed structure and formation energy", "method": {"name": "r²SCAN", "program": "dft", "known_error": "On alloys and other crystals with few anions or none in our tests, it missed measured formation enthalpies by 0.05 eV per atom and volumes by 1.5% on average. Its competing phases and elements may have used any of our builds. Put on one zero, their energies agreed within 0.13 meV per atom in nine of ten, but about one magnetic run in fifty ended in another state."}, "notes": ["A learned potential took the relaxation's first steps, and DFT finished it. No distortion of lower symmetry was looked for, except any that an order of spins or orbitals brings, so the crystal may be unstable against one.", "The values with spin–orbit coupling rest on a further run, with no atom moved. All the others leave it out.", "The hull is built from a list of measured and predicted phases of these elements, in the same method. Most of those were relaxed by a learned potential and then loosely by DFT, which in a few left the potential's cell as it was.", "In our tests the cohesive energies of 22 transition metals missed by 0.4 eV per atom on average, and a compound carries its elements' errors in proportion.", "The states at the Fermi level are averaged over about 0.1 eV.", "A label such as Sr1 counts that element's sites, in the structure's order.", "The formation energy is relative to fcc Sr (ferromagnetic in r²SCAN, unlike the real metal; the moments lower that metal by about 8 meV per Sr atom), fcc Au and tetragonal In.", "Our list of phases has no other structure of this formula, so none was compared."], "structure": {"cell": {"a": 10.337, "b": 11.069, "c": 11.677}, "sites": [["Sr", "8l", 0, 0.3132, 0.2434], ["Sr", "8m", 0.1869, 0, 0.1607], ["Sr", "8n", 0.2848, 0.3243, 0], ["Au", "4g", 0, 0.1793, 0], ["Au", "4i", 0, 0, 0.3737], ["In", "2b", 0, 0.5, 0.5], ["In", "2d", 0.5, 0, 0.5]], "relaxed_in": "r²SCAN", "before_relaxation": {"source": "a calculated one from the Alexandria database", "space_group": "Immm", "cell": {"a": 10.413, "b": 10.921, "c": 11.831}, "sites": [["Sr", "8l", 0, 0.311, 0.2437], ["Sr", "8m", 0.1892, 0, 0.1618], ["Sr", "8n", 0.2861, 0.3221, 0], ["Au", "4g", 0, 0.1777, 0], ["Au", "4i", 0, 0, 0.3718], ["In", "2b", 0, 0.5, 0.5], ["In", "2d", 0.5, 0, 0.5]]}}, "values": {"formation_energy_eV_per_atom": -0.516, "energy_above_hull_meV_per_atom": 31, "cohesive_energy_eV_per_atom": 2.74, "band_gap_eV": 0.0, "states_at_fermi_level_per_eV_per_atom": 0.75, "unenhanced_sommerfeld_coefficient_mJ_per_K2_per_mol_of_atoms": 1.77, "density_g_per_cm3": 5.14, "volume_Å3_per_atom": 37.12, "magnetic_order": "none", "formation_energy_with_spin_orbit_eV_per_atom": -0.521, "band_gap_with_spin_orbit_eV": 0.0, "states_at_fermi_level_with_spin_orbit_per_eV_per_atom": 0.77, "dimensions_of_bonding": 3, "is_polar": false, "nearest_neighbours_Å": {"Au–Au": 2.95, "Sr–Au": 3.15, "Sr–In": 3.51}, "neighbours": {"Sr1": "2 Au at 3.21 and 3.79 Å, 2 In at 3.51 and 3.64 Å and 9 Sr at 4.00 to 4.13 Å", "Sr2": "3 Au (1 at 3.15 and 2 at 3.35 Å), 1 In at 3.74 Å and 8 Sr at 3.75 to 4.18 Å", "Sr3": "3 Au (2 at 3.30 and 1 at 3.35 Å), 2 In at 3.53 and 4.22 Å and 7 Sr at 3.89 to 4.18 Å", "Au1": "8 Sr (2 at 3.21 and 6 at 3.35 Å) and 1 In at 3.55 Å", "Au2": "1 Au at 2.95 Å and 8 Sr (2 at 3.15, 4 at 3.30 and 2 at 3.79 Å)", "In1": "12 Sr (4 at 3.64, 4 at 3.74 and 4 at 4.22 Å) [icosahedron]", "In2": "8 Sr (4 at 3.51 and 4 at 3.53 Å) and 2 Au at 3.55 Å"}, "lowest_mixture_of_other_formulas": [{"formula": "Sr5Au2In", "space_group": "I4/mcm", "share_of_atoms": 0.54, "formation_energy_eV_per_atom": -0.613, "structure_is_from": "Alexandria"}, {"formula": "Sr5Au2", "space_group": "C2/c", "share_of_atoms": 0.306, "formation_energy_eV_per_atom": -0.513, "structure_is_by_analogy": true}, {"formula": "Sr28In11", "space_group": "Imm2", "share_of_atoms": 0.155, "formation_energy_eV_per_atom": -0.388, "structure_is_from": "the Materials Project"}], "energy_above_that_mixture_meV_per_atom": 31}, "notes_on_the_results": {"notes": ["The relaxed crystal is itself among the listed phases, one from Alexandria.", "No moments survive from a start with parallel spins."]}, "run_times": {"relaxation_and_ground_state": ["The learned potential PET-MAD, first guess at the structure, which DFT may not use (18 atoms): 11 s on 4 vCPUs (Intel Xeon).", "r²SCAN single point, 2 runs (18 atoms): 20 s (72 k-points, light settings) and 6.0 min (16 k-points, spin-polarised) on 4 vCPUs.", "r²SCAN single point (18 atoms, 72 k-points, spin-polarised, light settings): 29 s on 16 vCPUs (AMD EPYC).", "r²SCAN relaxation, 2 runs (18 atoms): 20 s (144 k-points, 2 steps) and 23 s (72 k-points, 5 steps) on 16 vCPUs (AMD EPYC).", "r²SCAN single point with band energies (18 atoms, 72 k-points, bands at 92 k-points): 31 s on 16 vCPUs (AMD EPYC).", "r²SCAN single point with density of states (18 atoms, 3×3×3 k-mesh, 6×6×6 k-mesh for the density of states): 17 s on 16 vCPUs (AMD EPYC).", "r²SCAN+SOC single point with density of states (18 atoms, 3×3×3 k-mesh, 6×6×6 k-mesh for the density of states): 53 s on 16 vCPUs (AMD EPYC).", "Together these used 72 vCPU-minutes."]}}